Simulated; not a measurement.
{"material": "amorphous SiO₂/largely crystalline HfO₂ with an oxide layer of 50% In and 50% Nb", "family": "dipole layers between amorphous silica and largely crystalline hafnia", "design": {"dopant": "Nb", "codopant": "In", "share": 50}, "added_cations_1e14_per_cm2": {"In": 3.63, "Nb": 3.63}, "method": "Learned potentials made this structure. NEP89 quenched the two films, and PET-MAD relaxed them, and then, with every mass set to 25 u, melted the middle of the stack at 5000 K, held it at 3200 K for 4.5 ps, cooled it to 1400 K in 9 ps and then to 100 K, and relaxed it. r²SCAN at 500 eV (PAW, Γ point, dipole correction) then relaxed it for up to 12 steps, towards 0.12 eV/Å. Atoms tagged 0 stayed where the potentials put them, and those tagged 2 moved as one body. The undoped stacks' and crystalline oxides' values were calculated beforehand in the DFT code, with the same PAW files. A threshold shift is the vacuum step of a blank, which is the same stack with a layer of HfO₂, less this stack's.", "check_against_measurements": "This method missed its check: for six elements, differences between mean shifts were 0.32 V off, where 0.25 was allowed and predicting no change gives 0.44. That supports a large change's direction, and not its size. The other quantities are unchecked. No measured shift was compared for In. No measured shift was compared for Nb.", "limits": "There is no silicon channel, gate metal or fixed charge, and the layer was put at the interface by hand. The potentials have no explicit long-range electrostatics. PET-MAD's energies favour large dipoles more than r²SCAN's do, so it probably exaggerates differences between layers. The slab's free faces can set its gap. The melt's height is fixed by an assumed volume for each oxide, which the added thickness mostly repeats.", "note": "This is one small glass. Its step scatters from glass to glass by 0.6 to 1.2 V, depending on the layer, so only the mean of many is a prediction. A state's shares are as the DFT code divides it among the atoms, and another division would give other shares.", "zero_of_the_shifts": "The blank only adds HfO₂ to HfO₂, which should shift nothing, yet its vacuum step lies 0.26 ± 0.05 V from that of the stack with no layer, for an unknown cause. So the zero of these shifts is unsure by about that much, and those from the blank were mostly more negative than the measured ones. This layer's mean shift is negative from the blank and positive from the stack with no layer, so the calculation doesn't show which way it moves a threshold.", "threshold_shift_of_all_cells_V": {"mean": -0.036, "standard_error": 0.068, "cells": 126, "mean_from_the_stack_with_no_layer": 0.229}, "r2SCAN": {"vacuum_step_hafnia_less_silica_eV": -1.562, "slab_gap_eV": 3.499, "highest_filled_state_shares": {"Si": 0.0, "O": 0.95, "Hf": 0.05, "In": 0.0, "Nb": 0.0}, "lowest_empty_state_shares": {"Si": 0.0, "O": 0.33, "Hf": 0.05, "In": 0.04, "Nb": 0.57}, "threshold_shift_V": -0.37, "largest_force_left_eV_per_angstrom": 0.082, "dopants": {"In": {"effective_coordination_number": 4.1, "oxygen_bond_angstrom": 2.076, "share_of_its_oxygens_on_Si": 0.36, "share_of_its_oxygens_on_Hf": 0.21}, "Nb": {"effective_coordination_number": 4.48, "oxygen_bond_angstrom": 1.904, "share_of_its_oxygens_on_Si": 0.18, "share_of_its_oxygens_on_Hf": 0.47}}, "Si_O_Si_bridges": 43, "oxygens_on_one_Si": 10, "O_O_bonds": 0}, "structure_from_the_learned_potentials": {"cell_angstrom": [10.5, 10.5, 30.0], "elements": "Si O O O O Si Si O O O Si O Si O O Si Si O Si Si O O O O O O O Si O O Si O O O O O O O Si O Si Si O O Si O Si O O O O Si O O O O Si O O O Si O O Si O O Si O O Si Si Si O Hf Hf O O O O O O O O Hf O Hf O O O O O Hf O Hf O Hf O O O O O Hf Hf O O Hf Hf O O O O O Hf Hf O O O O Hf Hf O O O O Hf Hf O O O O Hf Hf O O Hf Hf O Hf Hf O O O Hf O O O In In In O O O O In Nb O O O Nb Nb O Nb O O O O O O", "tags": "000001011011011100101010101100101100001101100101011011011110000110100100221222121111112221212121122121112212111222111122122112111222222112212211111111111111111111111111", "positions_angstrom": [[2.89, 8.423, 6.066], [7.888, 6.806, 6.414], [8.286, 2.009, 7.392], [9.665, 8.575, 5.918], [4.387, 8.602, 5.49], [8.849, 3.251, 16.162], [6.776, 9.222, 8.947], [4.22, 3.305, 10.135], [10.305, 2.514, 11.289], [8.072, 8.752, 8.083], [9.422, 10.225, 12.456], [7.084, 5.073, 10.66], [1.938, 3.24, 7.133], [7.313, 0.011, 9.755], [1.187, 10.234, 15.947], [8.509, 5.672, 10.179], [1.843, 8.073, 8.607], [3.144, 2.26, 6.653], [8.076, 7.491, 12.284], [1.388, 6.0, 6.608], [6.377, 2.131, 10.804], [4.971, 0.527, 5.9], [5.621, 2.959, 13.52], [1.742, 9.541, 5.708], [9.697, 4.939, 10.999], [8.966, 5.626, 8.602], [8.492, 7.211, 10.735], [9.876, 3.808, 12.141], [0.643, 9.047, 8.066], [0.4, 2.81, 6.828], [0.397, 1.321, 10.415], [2.182, 4.626, 6.37], [4.039, 8.034, 11.812], [7.565, 3.98, 15.477], [7.006, 9.18, 5.655], [5.868, 2.868, 6.345], [1.496, 6.551, 8.139], [10.315, 5.756, 6.31], [2.424, 8.085, 11.769], [5.994, 8.262, 9.992], [8.16, 8.385, 6.489], [6.81, 0.604, 11.175], [8.49, 1.671, 16.19], [10.125, 0.452, 6.438], [8.85, 5.644, 6.979], [2.02, 1.65, 10.457], [0.329, 9.528, 6.528], [2.008, 8.254, 10.198], [4.987, 1.571, 8.404], [10.392, 10.458, 11.149], [1.868, 6.669, 12.32], [9.874, 1.693, 7.41], [1.953, 9.283, 12.769], [5.5, 10.269, 11.634], [2.157, 7.042, 5.63], [6.564, 8.048, 12.5], [5.473, 8.638, 11.486], [2.207, 4.331, 11.168], [8.014, 0.548, 12.238], [5.635, 9.435, 7.82], [4.702, 1.822, 6.812], [6.578, 3.609, 8.706], [3.113, 8.473, 7.683], [1.981, 5.081, 12.571], [8.621, 3.385, 13.01], [1.97, 3.516, 8.718], [2.604, 3.161, 10.151], [10.328, 1.296, 8.894], [8.047, 4.34, 6.514], [5.534, 2.658, 9.49], [7.188, 3.207, 7.236], [5.518, 9.542, 6.207], [3.491, 2.139, 22.682], [10.49, 0.669, 24.075], [5.259, 2.294, 19.17], [6.986, 2.139, 22.687], [5.236, 4.626, 24.452], [5.242, 7.067, 24.503], [5.381, 8.746, 20.862], [5.242, 9.876, 24.448], [9.099, 8.664, 12.726], [7.012, 1.143, 18.806], [8.678, 8.776, 20.832], [3.341, 9.978, 20.306], [3.458, 0.913, 18.566], [0.205, 5.132, 20.418], [10.488, 4.667, 22.495], [10.485, 7.39, 22.69], [10.496, 9.918, 22.491], [3.569, 3.526, 18.885], [1.743, 9.873, 24.446], [5.344, 7.71, 19.191], [3.488, 4.667, 22.496], [3.427, 4.805, 20.462], [10.488, 2.141, 22.689], [7.028, 5.02, 20.32], [1.654, 8.926, 20.899], [3.489, 7.388, 22.692], [8.736, 4.626, 24.45], [8.829, 6.113, 20.578], [6.993, 7.386, 22.684], [1.826, 2.356, 18.9], [8.748, 7.636, 19.156], [1.741, 3.451, 20.837], [1.743, 1.815, 24.498], [3.491, 0.669, 24.073], [1.796, 3.561, 15.055], [8.735, 7.071, 24.51], [9.4, 6.284, 16.208], [4.971, 9.792, 17.061], [5.154, 0.744, 20.486], [3.495, 9.913, 22.491], [6.989, 5.92, 24.079], [8.737, 3.256, 22.977], [5.074, 6.009, 20.244], [3.603, 8.542, 18.967], [0.695, 4.06, 18.717], [10.386, 1.46, 18.47], [6.988, 0.671, 24.078], [8.738, 8.506, 22.975], [8.792, 0.841, 20.568], [1.736, 4.623, 24.451], [8.743, 9.879, 24.443], [8.782, 3.584, 20.722], [8.586, 2.372, 19.14], [1.738, 8.504, 22.974], [10.073, 9.23, 18.701], [5.233, 3.49, 20.879], [0.561, 4.42, 13.132], [5.236, 1.819, 24.505], [5.238, 3.258, 22.977], [5.242, 8.504, 22.976], [1.732, 7.065, 24.504], [6.989, 9.916, 22.494], [10.484, 5.919, 24.08], [7.006, 10.261, 20.373], [1.711, 0.85, 20.279], [1.74, 3.257, 22.975], [3.486, 5.918, 24.082], [1.918, 6.052, 20.506], [8.737, 1.819, 24.504], [6.99, 4.664, 22.496], [0.037, 10.19, 20.385], [10.335, 3.621, 15.63], [5.236, 2.025, 16.701], [1.709, 5.221, 16.345], [6.606, 1.995, 14.956], [9.923, 0.003, 16.953], [6.797, 4.008, 12.327], [6.303, 7.448, 15.784], [6.569, 10.402, 14.883], [10.409, 6.464, 18.678], [8.08, 6.161, 13.213], [7.672, 6.051, 15.194], [6.637, 9.222, 16.255], [2.926, 4.644, 13.795], [6.969, 8.949, 18.76], [8.462, 9.143, 16.554], [0.091, 5.265, 17.192], [1.61, 0.11, 14.157], [9.007, 3.887, 17.655], [3.836, 0.833, 16.596], [3.508, 0.259, 14.864], [10.187, 0.205, 13.781], [1.734, 1.918, 13.856], [2.372, 2.306, 16.638], [7.079, 6.455, 18.792], [6.828, 3.609, 18.931]]}, "structure_after_r2SCAN": {"cell_angstrom": [10.5, 10.5, 30.0], "elements": "Si O O O O Si Si O O O Si O Si O O Si Si O Si Si O O O O O O O Si O O Si O O O O O O O Si O Si Si O O Si O Si O O O O Si O O O O Si O O O Si O O Si O O Si O O Si Si Si O Hf Hf O O O O O O O O Hf O Hf O O O O O Hf O Hf O Hf O O O O O Hf Hf O O Hf Hf O O O O O Hf Hf O O O O Hf Hf O O O O Hf Hf O O O O Hf Hf O O Hf Hf O Hf Hf O O O Hf O O O In In In O O O O In Nb O O O Nb Nb O Nb O O O O O O", "tags": "000001011011011100101010101100101100001101100101011011011110000110100100221222121111112221212121122121112212111222111122122112111222222112212211111111111111111111111111", "positions_angstrom": [[2.89, 8.423, 6.066], [7.888, 6.806, 6.414], [8.286, 2.009, 7.392], [9.665, 8.575, 5.918], [4.387, 8.602, 5.49], [9.046, 3.42, 16.165], [6.776, 9.222, 8.947], [4.237, 3.306, 10.134], [10.35, 2.466, 11.331], [8.072, 8.752, 8.083], [9.515, 10.254, 12.436], [7.072, 5.176, 10.64], [1.938, 3.24, 7.133], [7.307, 0.024, 9.735], [1.332, 10.336, 15.907], [8.535, 5.694, 10.172], [1.843, 8.073, 8.607], [3.144, 2.26, 6.653], [8.181, 7.516, 12.289], [1.388, 6.0, 6.608], [6.385, 2.13, 10.819], [4.971, 0.527, 5.9], [5.699, 3.145, 13.583], [1.742, 9.541, 5.708], [9.673, 4.862, 10.963], [8.966, 5.626, 8.602], [8.619, 7.223, 10.751], [9.901, 3.778, 12.14], [0.643, 9.047, 8.066], [0.4, 2.81, 6.828], [0.434, 1.309, 10.398], [2.182, 4.626, 6.37], [4.106, 7.996, 11.802], [7.741, 4.123, 15.5], [7.006, 9.18, 5.655], [5.868, 2.868, 6.345], [1.496, 6.551, 8.139], [10.315, 5.756, 6.31], [2.49, 8.116, 11.754], [6.046, 8.244, 10.002], [8.16, 8.385, 6.489], [6.858, 0.61, 11.172], [8.701, 1.84, 16.216], [10.125, 0.452, 6.438], [8.85, 5.644, 6.979], [2.054, 1.646, 10.438], [0.329, 9.528, 6.528], [2.063, 8.29, 10.187], [4.987, 1.571, 8.404], [10.46, 10.423, 11.105], [1.863, 6.715, 12.275], [9.874, 1.693, 7.41], [2.093, 9.338, 12.76], [5.574, 10.248, 11.666], [2.157, 7.042, 5.63], [6.647, 8.022, 12.495], [5.541, 8.618, 11.5], [2.221, 4.35, 11.136], [8.099, 0.559, 12.194], [5.635, 9.435, 7.82], [4.702, 1.822, 6.812], [6.578, 3.609, 8.706], [3.113, 8.473, 7.683], [1.989, 5.126, 12.52], [8.63, 3.368, 13.008], [1.97, 3.516, 8.718], [2.622, 3.164, 10.14], [10.328, 1.296, 8.894], [8.047, 4.34, 6.514], [5.547, 2.647, 9.495], [7.188, 3.207, 7.236], [5.518, 9.542, 6.207], [3.731, 2.395, 22.656], [10.73, 0.925, 24.05], [5.488, 2.521, 19.157], [7.226, 2.395, 22.661], [5.476, 4.882, 24.426], [5.482, 7.324, 24.477], [5.641, 8.974, 20.819], [5.482, 10.132, 24.423], [9.172, 8.704, 12.756], [7.248, 1.374, 18.801], [8.905, 9.013, 20.802], [3.572, 10.22, 20.278], [3.711, 1.133, 18.553], [0.435, 5.357, 20.385], [10.728, 4.923, 22.469], [10.725, 7.646, 22.664], [10.736, 10.174, 22.465], [3.802, 3.756, 18.852], [1.983, 10.129, 24.42], [5.564, 7.951, 19.145], [3.728, 4.924, 22.471], [3.656, 5.041, 20.438], [10.728, 2.398, 22.663], [7.253, 5.26, 20.292], [1.888, 9.173, 20.874], [3.729, 7.644, 22.667], [8.976, 4.882, 24.425], [9.061, 6.355, 20.556], [7.233, 7.642, 22.658], [2.064, 2.58, 18.846], [8.981, 7.858, 19.128], [1.981, 3.694, 20.807], [1.983, 2.071, 24.473], [3.731, 0.925, 24.048], [1.962, 3.658, 15.046], [8.975, 7.327, 24.484], [9.614, 6.423, 16.121], [5.204, 9.967, 17.069], [5.392, 0.98, 20.477], [3.735, 10.169, 22.466], [7.229, 6.176, 24.053], [8.977, 3.512, 22.952], [5.297, 6.249, 20.192], [3.821, 8.78, 18.956], [0.908, 4.266, 18.682], [10.609, 1.679, 18.437], [7.228, 0.927, 24.052], [8.978, 8.762, 22.949], [9.034, 1.08, 20.556], [1.976, 4.879, 24.425], [8.983, 10.135, 24.417], [9.025, 3.829, 20.699], [8.823, 2.598, 19.139], [1.978, 8.76, 22.949], [10.306, 9.449, 18.682], [5.464, 3.737, 20.851], [0.587, 4.445, 13.088], [5.476, 2.076, 24.479], [5.478, 3.514, 22.951], [5.482, 8.76, 22.95], [1.972, 7.321, 24.479], [7.229, 10.172, 22.468], [10.724, 6.175, 24.055], [7.246, 10.487, 20.347], [1.939, 1.089, 20.238], [1.98, 3.513, 22.949], [3.726, 6.174, 24.056], [2.142, 6.285, 20.468], [8.977, 2.075, 24.478], [7.23, 4.92, 22.47], [0.276, 10.423, 20.364], [10.528, 3.739, 15.612], [5.45, 2.204, 16.651], [1.918, 5.354, 16.293], [6.82, 2.163, 14.913], [10.112, 0.21, 16.95], [6.841, 4.138, 12.321], [6.503, 7.63, 15.81], [6.792, 10.575, 14.881], [10.617, 6.669, 18.622], [8.207, 6.188, 13.22], [7.822, 6.19, 15.219], [6.877, 9.395, 16.262], [2.988, 4.74, 13.716], [7.203, 9.187, 18.699], [8.706, 9.3, 16.513], [0.304, 5.459, 17.148], [1.751, 0.196, 14.137], [9.221, 4.101, 17.633], [4.081, 0.976, 16.58], [3.66, 0.382, 14.88], [10.328, 0.28, 13.717], [1.876, 2.003, 13.851], [2.573, 2.448, 16.632], [7.316, 6.683, 18.764], [7.06, 3.838, 18.918]]}, "run_times": ["melt and quench of 2 cells with the learned potential PET-MAD, 64 runs (168 atoms): 4,223 to 6,777 s each on 4 vCPUs (AMD EPYC).", "r²SCAN relaxation, 127 runs (168 atoms): 143 to 1,041 s each on 16 vCPUs (AMD EPYC, Intel Xeon).", "HSE06 single point, 4 runs (168 atoms): 606 to 761 s each on 16 vCPUs (AMD EPYC, Intel Xeon)."]}